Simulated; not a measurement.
{"formula": "SrIn2NpBr8", "space_group": "P2/m", "property": "effective masses", "method": {"name": "r²SCAN+rVV10 without spin–orbit coupling or phonons, as the bare bands' conductivity masses, averaged over each edge's carriers at 300 K", "program": "The DFT code and BoltzTraP2 26.3.1"}, "notes": ["A carrier's mass is the harmonic mean over directions.", "The distance to the next band is the least at one k-point, among the states within 0.1 eV of the edge.", "The moments are held in their order, which a real crystal may have lost at 300 K. Another order, even of nearly the same energy, can halve or double a heavy mass.", "Values are capped at 50 mₑ. A heavier mass is only rough, and the interpolation's noise can make it far too light.", "In reality an actinide's 5f bands are much changed by spin–orbit coupling and by correlation, which are left out, so the figures for any edge that is made of them are only a rough guide.", "The remaining notes are on the crystal's structure and ground state.", "A partly filled 5f shell has several states in r²SCAN, and a calculation can end in one that is up to 0.1 eV per atom above the lowest, with another gap and another ranking of the magnetic orders.", "The ground state's moments on neptunium are the spins alone, without the orbital moments that spin–orbit coupling brings. The real moments on neptunium, and their order, may be quite different, or they may vanish.", "r²SCAN puts the filled 5f levels of neptunium too high and the empty ones too low, so the real gap may be much wider than r²SCAN's, as it was by 1.5 to 2 eV in our tests of three dioxides.", "r²SCAN+rVV10 can choose the wrong magnetic order, or give one to a crystal that really has none."], "caution": "Some of these results are doubtful; see the notes after them.", "values": {"electron_mass_mₑ": 30, "electron_masses_by_direction_mₑ": {"along b": 18, "at 2° from the normal to the bc plane": 25, "at 2° from c": "over 50"}, "electron_density_of_states_mass_mₑ": 13, "effective_density_of_conduction_states_at_300_K_per_cm3": 1.2e+21, "distance_to_the_next_conduction_band_of_its_spin_eV": 0.0, "hole_mass_mₑ": 3.9, "hole_masses_by_direction_mₑ": {"at 19° from c": 2.3, "at 19° from the normal to the bc plane": 5.3, "along b": 7.0}, "hole_density_of_states_mass_mₑ": 4.3, "effective_density_of_valence_states_at_300_K_per_cm3": 2.3e+20, "distance_to_the_next_valence_band_of_its_spin_eV": 0.0}, "structure": {"cell": {"a": 7.372, "b": 8.867, "c": 6.858, "beta": 93.97}, "sites": [["Sr", "1a", 0, 0, 0], ["In", "2l", 0.5, 0.2491, 0.5], ["Np", "1b", 0, 0.5, 0], ["Br", "2m", 0.2368, 0, 0.3755], ["Br", "2n", 0.1911, 0.5, 0.3513], ["Br", "4o", 0.2321, 0.2712, 0.8792]], "relaxed_in": "r²SCAN+rVV10", "starting_structure": "a calculated one from the Alexandria database"}, "ground_state": {"method": "r²SCAN+rVV10", "program": "dft", "energy_above_hull_meV_per_atom": 135, "magnetic_order": "antiferromagnetic"}, "notes_on_the_results": {"notes": ["Electrons: 17.5 mₑ along b, 25.2 at 2° from the normal to the bc plane and 450 at 2° from c, with a harmonic mean of 30.2. Their density-of-states mass, with all bands and valleys, is 13.1 mₑ. At the edge's own wavevector, the next band of its spin lies 0.07 eV higher. Among the states within 0.1 eV of the edge, that vertical distance falls to zero.", "The gap of these bands, 0.70 eV, is well under HSE06's, 1.32, so their edges may be other states than the real ones, or have other shapes.", "The magnetic cell is twice as large as the crystal's primitive cell. That folds the bands, so the next band can be the same one, brought from another wavevector."], "on_the_method": {"known_error": "We have no test on magnets or on bands as narrow as its electrons' and holes', whose masses depend strongly on the functional, and whose real carriers often hop as small polarons."}}, "run_times": {"this_property": ["r²SCAN+rVV10 single point with band energies, 5 runs (24 atoms, 64 k-points, spin-polarised): from 2.4 min (bands at 24 k-points) to 7.8 min (bands at 320 k-points) on 16 vCPUs (Intel Xeon), summing to 29 min.", "BoltzTraP2, band interpolation and Boltzmann transport (24 atoms, 16 bands, 257 irreducible k-points): 4 s on 4 vCPUs (AMD EPYC).", "Together these used 7.9 vCPU-hours."]}}